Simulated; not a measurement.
{"formula": "FePS3", "space_group": "P-1", "property": "the electronic and static permittivities, Born charges and optical vibrations at Γ", "method": {"name": "the dielectric response, starting from the crystal as relaxed in PBE", "program": "our DFT code", "run_in": "PBE", "as_run": ["Our DFT code calculated the response to a field and the vibrations at Γ by perturbation theory in PBE, for the relaxed crystal, in its magnetic order."], "by_quantity": ["birefringence: PBE, of the electrons alone, at long wavelengths; in size", "refractive index: PBE, of the electrons alone, at long wavelengths"], "in_general": "Perturbation theory gives the electronic permittivity and, except in most magnets, the Born charges. Where it can't take the ground state's functional, another stands in. Harmonic vibrations give the ions' part. Against measurements, r²SCAN's electronic permittivity was typically 5% off (HSE06's 2%), at worst 31% high or 66% low, and the top frequency 3%. Across 120 crystals, r²SCAN's static permittivity was typically 4% off below 20, and 21% above. Our DFT code gives the electrons' response and force constants. A repeat uses VASP. Our own scripts take slopes where runs give only forces or Berry phases, impose symmetry and sum rules, find the modes, and apply Gonze and Lee's formulas.", "caveats": ["In our tests r²SCAN's ε∞ was 7% above measurement in GaAs, but 29% in Cu₂O, whose band edge has d states."]}, "notes": ["Our DFT code calculated the response to a field and the vibrations at Γ by perturbation theory in PBE, for the relaxed crystal, in its magnetic order."], "caution": "Some of these results are doubtful; see the notes after them.", "structure": {"cell": {"a": 5.873, "b": 5.903, "c": 7.688, "alpha": 73.74, "beta": 82.88, "gamma": 61.28}, "sites": [["Fe", "2i", 0.1393, 0.135, 0.499], ["P", "2i", 0.4888, 0.4577, 0.6489], ["S", "2i", 0.1505, 0.435, 0.7056], ["S", "2i", 0.1776, 0.9013, 0.2739], ["S", "2i", 0.4914, 0.7733, 0.7079]], "relaxed_in": "PBE", "starting_structure": "a measured one from the Crystallography Open Database"}, "values": {"electronic_permittivity": 9.16, "static_permittivity": 11.6, "refractive_index": 3.027, "birefringence": 1.756, "lowest_optical_vibration_at_Γ_in_cm⁻¹": 70, "highest_vibration_at_Γ_without_the_longitudinal_shift_in_cm⁻¹": 551, "highest_vibration_at_Γ_with_the_longitudinal_shift_in_cm⁻¹": 563}, "notes_on_the_results": {"notes": ["Electronic permittivity ε∞, with the ions held: principal values of 3.33, 11.35 and 12.82, with a mean of 9.16. Well below the gap and above the vibrations, the mean gives a refractive index of 3.027, and the birefringence is 1.756. Light that passes straight through the layers has indices of 3.368 and 3.580, which differ by 0.212. In PBE, whose gaps are usually too narrow, the least direct gap is only 0.61 eV, so the index and the figures that follow from it may be too large. In our tests r²SCAN's ε∞ was 7% above measurement in GaAs, but 29% in Cu₂O, whose band edge has d states.", "Born charges in e, as means over directions: Fe +1.40 (principal values +0.55, +1.54 and +2.11), P +2.21 (principal values +0.29, +2.69 and +3.64), S1 −1.30 (principal values −2.17, −1.44 and −0.29), S2 −1.04 (principal values −2.11, −0.78 and −0.23), S3 −1.27 (principal values −1.91, −1.58 and −0.30).", "Static permittivity, with the ions free and the cell held: principal values of 3.45, 14.3 and 17.2, with a mean of 11.6. For a field straight across the layers it is 3.46. Of the 2.49 that the ions add to the mean, 0.89 comes from the vibration at 117 cm⁻¹ (kinetic energy 66% S and 31% Fe), 0.50 from that at 230 cm⁻¹ (81% S and 14% P) and 0.29 from that at 533 cm⁻¹ (59% P and 41% S). The polar vibrations' mean frequency, weighted by what each adds and taken over inverse squares, is 161 cm⁻¹.", "Optical vibrations at Γ, without the longitudinal shift, run from 70 to 551 cm⁻¹, and number 27. The lowest one's kinetic energy is 61% Fe and 35% S, and the highest one's 60% P and 40% S. With the field that a long polar wave brings, the highest frequency in any direction is 563 cm⁻¹."], "on_the_method": {"caveats": ["In PBE, whose gaps are usually too narrow, the least direct gap is only 0.61 eV, so the index and the figures that follow from it may be too large."]}}, "run_times": {"this_calculation": ["Our DFT code, PBE DFPT Γ-point phonons, permittivity and Born charges with their ground state (20 atoms, 96 k-points, 480-point k-mesh for the field's response in a reduced basis, spin-polarised): 13 min on 32 vCPUs (AMD EPYC)."]}}